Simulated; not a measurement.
{"formula": "C12H16CoN2O6", "space_group": "C2/c", "property": "band gap", "method": {"name": "HSE06, without phonons or spin–orbit coupling", "program": "dft", "known_error": "In our tests on 44 magnetic insulators of 3d metals, HSE06 missed the measured gap, mostly an edge of absorption, by 0.7 eV on average, and was usually too wide."}, "notes": ["Excitations within a partly filled d shell can absorb light far below this gap.", "Coordinates of k are in the reciprocal axes of the conventional cell.", "The remaining notes are on the crystal's structure and ground state.", "r²SCAN+rVV10 can choose the wrong magnetic order, or give one to a crystal that really has none."], "caution": "The crystal's structure or ground state is in some doubt; see the notes after the results.", "values": {"band_gap_eV": 4.09, "gap_type": "direct", "valence_top_at": "Γ", "conduction_bottom_at": "Γ", "least_direct_gap_eV": 4.09}, "structure": {"cell": {"a": 15.964, "b": 6.175, "c": 14.231, "beta": 107.87}, "sites": [["N", "8f", 0.1158, 0.1726, 0.9418], ["H", "8f", 0.0192, 0.2432, 0.1541], ["H", "8f", 0.0803, 0.4248, 0.6242], ["H", "8f", 0.081, 0.4901, 0.9519], ["H", "8f", 0.1308, 0.0498, 0.682], ["H", "8f", 0.1393, 0.1524, 0.431], ["H", "8f", 0.1734, 0.404, 0.7892], ["H", "8f", 0.2078, 0.3522, 0.1667], ["H", "8f", 0.2509, 0.4394, 0.6404], ["Co", "4c", 0.25, 0.25, 0], ["C", "8f", 0.0004, 0.079, 0.3692], ["C", "8f", 0.0337, 0.2935, 0.6161], ["C", "8f", 0.0555, 0.3304, 0.9269], ["C", "8f", 0.0618, 0.0849, 0.6467], ["C", "8f", 0.0883, 0.0295, 0.4146], ["C", "8f", 0.2024, 0.4475, 0.3299], ["O", "8f", 0.1995, 0.2771, 0.2803], ["O", "8f", 0.2201, 0.4267, 0.111], ["O", "8f", 0.2359, 0.4609, 0.4217]], "relaxed_in": "r²SCAN+rVV10", "starting_structure": "a measured one from the Crystallography Open Database"}, "ground_state": {"method": "r²SCAN+rVV10", "program": "dft", "energy_above_hull_meV_per_atom": 160, "band_gap_eV": 1.77, "magnetic_order": "antiferromagnetic", "kind_of_order_is_decided_in_this_method": false}, "notes_on_the_results": {"notes": ["The conduction bands are as low at the zone-boundary point k = (1, 0, 0), to within 0.01 eV.", "The remaining notes are on the crystal's structure and ground state.", "Its volume ends 7% smaller than in the measured structure from which it began. The calculation leaves out thermal and zero-point expansion.", "The magnetic order is undecided, since the lowest states are too close to rank with confidence."]}, "run_times": {"this_property": ["HSE06 single point with band energies (74 atoms, 15 k-points, bands at 5 k-points, spin-polarised): 73 s on 32 vCPUs (AMD EPYC)."]}}